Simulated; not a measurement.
{"formula": "Rb2MoO4", "space_group": "Pnma", "property": "relaxed structure and formation energy", "method": {"name": "r²SCAN", "program": "dft", "known_error": "On oxides and halides in our tests, it missed measured formation enthalpies by 0.07 eV per atom and volumes by 1% on average. Its competing phases and elements may have used any of our builds. Put on one zero, their energies agreed within 0.13 meV per atom in nine of ten, but about one magnetic run in fifty ended in another state."}, "notes": ["A learned potential took the relaxation's first steps, and DFT finished it. No distortion of lower symmetry was looked for, except any that an order of spins or orbitals brings, so the crystal may be unstable against one.", "The hull is built from a list of measured and predicted phases of these elements, in the same method. Most of those were relaxed by a learned potential and then loosely by DFT, which in a few left the potential's cell as it was.", "In our tests the cohesive energies of 22 transition metals missed by 0.4 eV per atom on average, and a compound carries its elements' errors in proportion.", "A label such as Rb1 counts that element's sites, in the structure's order.", "The formation energy is relative to bcc Rb, bcc Mo and O₂ molecules.", "A real form can lie above another if it is made at high pressure or temperature. DFT can also misrank two forms, as r²SCAN puts rutile above anatase, and hcp Co above bcc.", "In a wide-gap oxide of Ti, V, Nb, Ta, Mo or W, the gap in r²SCAN is typically 0 to 15% below the measured edge of absorption, by our tests."], "structure": {"cell": {"a": 8.115, "b": 6.341, "c": 11.11}, "sites": [["Rb", "4c", 0.0006, 0.25, 0.2078], ["Rb", "4c", 0.3364, 0.25, 0.925], ["Mo", "4c", 0.282, 0.25, 0.5806], ["O", "4c", 0.1892, 0.25, 0.4357], ["O", "4c", 0.4985, 0.25, 0.5678], ["O", "8d", 0.2154, 0.0222, 0.6586]], "relaxed_in": "r²SCAN", "before_relaxation": {"source": "a calculated one from the Materials Project", "space_group": "Pnma", "cell": {"a": 8.109, "b": 6.335, "c": 11.089}, "sites": [["Rb", "4c", 0.0009, 0.25, 0.208], ["Rb", "4c", 0.3359, 0.25, 0.9233], ["Mo", "4c", 0.2815, 0.25, 0.5802], ["O", "4c", 0.1888, 0.25, 0.435], ["O", "4c", 0.4981, 0.25, 0.5675], ["O", "8d", 0.215, 0.0222, 0.6585]]}}, "values": {"formation_energy_eV_per_atom": -2.268, "energy_above_hull_meV_per_atom": 7, "cohesive_energy_eV_per_atom": 4.91, "band_gap_eV": 5.04, "gap_is_direct": true, "least_direct_gap_eV": 5.04, "density_g_per_cm3": 3.84, "volume_Å3_per_atom": 20.42, "magnetic_order": "none", "dimensions_of_bonding": 3, "is_polar": false, "nearest_neighbours_Å": {"Mo–O": 1.76, "Rb–O": 2.74}, "neighbours": {"Rb1": "9 O (7 at 2.87 to 3.06 and 2 at 3.53 Å)", "Rb2": "10 O (1 at 2.74 and 9 at 3.15 to 3.52 Å) [1 more O at 4.18 Å]", "Mo": "4 O (1 at 1.76, 2 at 1.77 and 1 at 1.78 Å) [MoO₄ tetrahedron]", "O1": "1 Mo at 1.78 Å and 5 Rb at 2.96 to 3.25 Å", "O2": "1 Mo at 1.76 Å and 4 Rb (1 at 2.74, 1 at 3.06 and 2 at 3.53 Å)", "O3": "1 Mo at 1.77 Å and 5 Rb at 2.87 to 3.52 Å"}, "shortest_distances_of_other_pairs_Å": {"Rb–Mo": 3.62}, "lowest_mixture_of_other_formulas": [{"formula": "Rb2Mo2O7", "space_group": "P-1", "share_of_atoms": 0.524, "formation_energy_eV_per_atom": -2.245, "structure_is_by_analogy": true}, {"formula": "Rb4MoO5", "space_group": "P-1", "share_of_atoms": 0.476, "formation_energy_eV_per_atom": -1.988, "structure_is_by_analogy": true}], "energy_above_that_mixture_meV_per_atom": -145}, "measured": ["Measured: density 3.831 g/cm³ (II, orthorhombic, Pmcn setting, X-ray powder diffraction).", "Measured on Rb2MoO4 (C2/m): formation enthalpy -1493.7 kJ/mol, or -2.2116 eV/atom.", "Measured on Rb2MoO4 (C2/m): formation enthalpy -1493.7 kJ/mol.", "Measured on Rb2MoO4 (C2/m): volume 20.24 Å³/atom (diffraction)."], "notes_on_the_results": {"notes": ["The crystal lies 7 meV per atom above another structure of this formula, a measured one (COD 2107023) in space group C2/m. That structure has a formation energy of −2.275 eV per atom and 20.3 Å³ per atom, and is listed with 14 atoms in its primitive cell. On its own mesh of k-points, that structure's gap is 4.9 eV in r²SCAN.", "The Rb₂Mo₂O₇ in the mixture lies 6 meV per atom below a measured form, which is in space group Ama2 (COD 2015445).", "The relaxed crystal is itself among the listed phases, one from the Materials Project, and the Materials Project or the COD lists a sample in its space group.", "No moments survive from a start with parallel spins.", "The band gap is direct, at Γ."]}, "run_times": {"relaxation_and_ground_state": ["r²SCAN single point (28 atoms, 18 k-points, spin-polarised): 3 s on one H100 GPU.", "r²SCAN single point (28 atoms, 72 k-points): 24 s on 4 vCPUs (AMD EPYC 9R45).", "r²SCAN relaxation (28 atoms, 18 k-points, 4 steps): 20 s on 4 vCPUs (Intel Xeon 6975P-C).", "r²SCAN single point with band energies, 2 runs (28 atoms, 18 k-points): 19 s (bands at 8 k-points) and 43 s (bands at 42 k-points) on 4 vCPUs (Intel Xeon).", "Together these used 7.1 vCPU-minutes and 3 s of an H100."]}}